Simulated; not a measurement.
{"formula": "NaCuF3", "space_group": "P2_1/c", "property": "lattice thermal conductivity", "of": {"temperature_K": 300}, "method": {"name": "harmonic phonons by finite displacements in r²SCAN", "program": "Our DFT code for the forces and phonopy 4.13 for the interpolation, with our own scripts for the force constants and sums", "known_error": "In our tests of r²SCAN, 11 of 136 crystals with a measured structure had an imaginary mode, and in 7 crystals whose lowest mode was at 20i to 73i cm⁻¹, VASP's lay within 9 cm⁻¹ of it."}, "notes": ["Wavevectors q are in the reciprocal axes of the conventional cell.", "The remaining notes are on the crystal's structure and ground state.", "r²SCAN can choose the wrong magnetic order, or give one to a crystal that really has none."], "caution": "The crystal's structure or ground state is in some doubt; see the notes after the results.", "structure": {"cell": {"a": 5.319, "b": 5.525, "c": 9.337, "beta": 121.98}, "sites": [["Na", "4e", 0.2164, 0.0626, 0.7388], ["Cu", "2a", 0, 0, 0], ["Cu", "2d", 0.5, 0, 0.5], ["F", "4e", 0.1378, 0.2098, 0.4502], ["F", "4e", 0.2183, 0.6898, 0.4321], ["F", "4e", 0.3873, 0.0421, 0.2755]], "relaxed_in": "r²SCAN", "starting_structure": "a calculated one from the Materials Project"}, "values": {"conductivity_W_per_m_K": null}, "ground_state": {"method": "r²SCAN", "program": "our DFT code", "energy_above_hull_meV_per_atom": 0, "magnetic_order": "antiferromagnetic"}, "notes_on_the_results": {"notes": ["No conductivity was calculated, since the Boltzmann equation needs every phonon to be real.", "There are imaginary modes at 1 of the 9 wavevectors that were calculated. The lowest calculated mode is 18i cm⁻¹ at q = (1/4, 0, −1/4). It has 44% of its kinetic energy on F, 40% on Cu and 16% on Na, and moves the atoms mostly along b. F moves furthest. So the crystal would probably distort at 0 K, unless zero-point motion prevents it. Heat can make such a structure stable, which harmonic phonons can't show.", "The remaining notes are on the crystal's structure and ground state.", "Without a U, the gap in r²SCAN of a compound with moments on an open d shell can be several times too narrow."]}, "run_times": {"this_property": ["Our DFT code, r²SCAN single point, 161 runs (spin-polarised): from 37 s (20 atoms, 240 k-points) to 7.7 min (80 atoms, 60 k-points) on 16 vCPUs (AMD EPYC), summing to 5.3 h.", "Our DFT code, PBEsol+U single point, 4 runs (20 atoms, spin-polarised): from 13 s (24 k-points, light settings) to 22 s (40 k-points) on 4 vCPUs (AMD EPYC), summing to 70 s.", "Our DFT code, PBEsol+U single point (20 atoms, 168 k-points, spin-polarised): 25 s on 16 vCPUs (AMD EPYC).", "Our DFT code, PBEsol+U search for the lowest filling of the orbitals, 2 runs (20 atoms, 12 k-points, spin-polarised, light settings): 10 to 19 s each on 4 vCPUs (AMD EPYC).", "Our DFT code, PBEsol+U relaxation (20 atoms, 40 k-points, spin-polarised, 7 steps): 17 s on 16 vCPUs (AMD EPYC).", "Our DFT code, PBEsol+U single point with band energies, 2 runs (20 atoms, 168 k-points, spin-polarised): 25 s (bands at 15 k-points) and 45 s (bands at 152 k-points) on 16 vCPUs (AMD EPYC).", "Our DFT code, PBEsol+U DFPT permittivity and Born charges with their ground state (20 atoms, 75 k-points, further k-points of its own for the field's response, spin-polarised): 50 s on 16 vCPUs (AMD EPYC).", "phonopy, phonon spectrum and thermal properties from given force constants (20 atoms): 6 s on 4 vCPUs (AMD EPYC).", "phonopy, phonon density of states from given force constants (20 atoms): 3 s on 4 vCPUs (AMD EPYC).", "Together these used 86 vCPU-hours."]}}